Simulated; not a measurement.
{"formula": "HfRh3", "space_group": "Pm-3m", "property": "sound speeds, the Debye temperature, and rough estimates of the thermal conductivity", "method": {"name": "Christoffel's equation for sound, starting from the crystal as relaxed in RPBE", "program": "dft", "run_in": "RPBE", "by_quantity": ["Debye temperature, longitudinal speed of sound, transverse speed of sound: RPBE, from the elastic constants"], "in_general": "The elastic constants, from strained cells in the ground state's own method, give the speeds and the Debye temperature. Cahill's model gives the conductivity of a glass, and Slack's formula a rough one for the crystal, with no scattering calculated and the anharmonicity guessed from Poisson's ratio. In our test on 51 measured crystals, with r²SCAN's elastic constants, Slack's was typically off by a factor of 2.6, either way. The ground state's own program gives the stresses. Our own scripts fit the elastic constants to them, and apply the published formulas."}, "structure": {"cell": {"a": 3.972}, "sites": [["Hf", "1a", 0, 0, 0], ["Rh", "3c", 0, 0.5, 0.5]], "relaxed_in": "RPBE", "starting_structure": "a measured one from the Crystallography Open Database"}, "values": {"longitudinal_sound_speed_of_a_polycrystal_in_km/s": 5.21, "shear_sound_speed_of_a_polycrystal_in_km/s": 2.9, "Debye_mean_of_the_sound_speeds_in_km/s": 3.21, "highest_sound_speed_in_any_direction_in_km/s": 5.52, "lowest_sound_speed_in_any_direction_in_km/s": 2.39, "acoustic_impedance_of_a_polycrystal_in_MRayl": 67.2, "Debye_temperature_from_the_elastic_constants_in_K": 382, "least_lattice_thermal_conductivity_at_300_K_by_Cahill's_model_in_W/(m_K)": 0.88, "lattice_thermal_conductivity_at_300_K_by_Slack's_formula_in_W/(m_K)": null}, "notes_on_the_results": {"notes": ["Sound, from the elastic constants by the DFT code's RPBE: in a polycrystal 5.21 km/s lengthwise and 2.90 in shear, from a bulk modulus of 205 GPa, a shear modulus of 109 GPa and a density of 12.91 g/cm³. Its acoustic impedance is 67.2 MRayl.", "The three waves' speeds in km/s are 4.85, 3.31 and 3.31 along a. Over all directions they range from 2.39 to 5.52.", "Debye temperature: 382 K, from a mean speed of 3.21 km/s, which is over the single crystal's directions and weights the slowest waves most.", "Cahill's model gives 0.88 W/(m K) at 300 K for the conductivity that its lattice would have as a glass, which is roughly the least that it could have.", "In RPBE it is a metal, whose electrons carry and scatter heat, so Slack's estimate is left out."]}, "run_times": {"this_calculation": ["RPBE relaxation in a fixed cell for the elastic constants, 2 runs (4 atoms, 19×19×19 k-mesh, 1 step): 11 to 13 s each on 16 vCPUs (Intel Xeon)."]}}